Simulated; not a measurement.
{"formula": "Cr2(SO4)3", "space_group": "R-3", "property": "surface energy and band edges", "of": {"face": "(0 0 0 1)", "termination": "CrO3, with 3 O at 1.16 Å beneath it as cut"}, "method": {"name": "r²SCAN+U (U = 1 eV on Cr) on a slab, with HSE06 for the band edges that are marked so", "program": "dft", "known_error": "Magnets with a gap are untested, and on ten faces of other crystals ionisation energies were on average 0.8 eV too low in r²SCAN and 0.4 eV off in HSE06, and up to 1.7 and 1.1 too low. No slab in those tests had a U."}, "notes": ["The slab was started in the crystal's magnetic order, and no other was tried at the face.", "The band edges are the crystal's own, and leave out the face's states in the gap.", "The moments are sizes, for each element's outermost atoms, however deep those lie. Each is within a sphere whose radius is about 0.4 of its atom's shortest bond, so a change in that bond at the face changes the value by that alone.", "The cut breaks 10.5 Cr–O (1.97 Å) bonds per nm², for the two new faces together.", "With a U, the d or f electrons at a face may have several states, and no other was sought.", "The slab is bare and stoichiometric. A learned potential (PET-OMat) chose its cut and starting positions, from which r²SCAN+U relaxed it, with its middle held. A reconstruction may have been missed.", "The remaining notes are on the crystal's structure and ground state.", "In our tests on oxides, the gap in r²SCAN with a U missed measured ones by 0.5 eV on average, and was about as often too wide as too narrow.", "r²SCAN+U can choose the wrong magnetic order, or give one to a crystal that really has none."], "caution": "Some of these results are doubtful; see the notes after them.", "structure": {"cell": {"a": 8.139, "c": 22.098}, "sites": [["Cr", "6c", 0, 0, 0.1439], ["Cr", "6c", 0, 0, 0.3484], ["S", "18f", 0.0023, 0.2907, 0.7493], ["O", "18f", 0.0086, 0.8022, 0.1926], ["O", "18f", 0.0373, 0.2071, 0.0889], ["O", "18f", 0.0865, 0.2268, 0.7018], ["O", "18f", 0.0869, 0.2293, 0.4]], "relaxed_in": "r²SCAN+U (U = 1 eV on Cr)", "starting_structure": "a measured one from the Crystallography Open Database", "slab": {"atoms": 102, "thickness_A": 22.1, "surface_cell": {"a": 8.14, "b": 8.14, "gamma": 120.0}}}, "values": {"surface_energy_J_per_m2": 0.74, "ionisation_energy_eV": 8.3, "electron_affinity_eV": 5.06, "ionisation_energy_hse06_eV": 9.3, "electron_affinity_hse06_eV": 4.5, "gap_at_face_eV": 3.02, "filled_surface_states_above_valence_top_eV": 0.22, "tensile_surface_stress_averaged_over_directions_N_per_m": -0.1, "outer_atoms_move_out_from_slab_middle_A": {"O": -0.18, "Cr": -0.98}, "moment_within_spheres_of_topmost_atoms_μB": {"Cr": 2.43}, "their_moment_within_spheres_in_the_crystal_μB": {"Cr": 2.43}}, "ground_state": {"method": "r²SCAN+U", "program": "dft", "energy_above_hull_meV_per_atom": 0, "magnetic_order": "antiferromagnetic"}, "notes_on_the_results": {"notes": ["Relaxing moves O atoms by up to 1.4 Å, so the values are of a face that has rearranged, and may no longer end as it was cut.", "Another cut of this face gives 1.13 J/m²."]}, "run_times": {"this_property": ["The learned potential PET-OMat, first guess at the structure, which DFT may not use (34 atoms): 11 s on 4 vCPUs (Intel Xeon).", "The learned potential PET-OMat, screening and relaxations of candidate slabs, 5 runs: from 8 s (at most 96 atoms) to 17 min (at most 200 atoms, 10 faces) on 16 vCPUs (AMD EPYC), summing to 27 min.", "r²SCAN+U relaxation in a fixed cell, 8 runs (4 k-points, spin-polarised, cell with vacuum): from 57 s (68 atoms, 7 steps) to 11 min (170 atoms, 6 steps) on 16 vCPUs (Intel Xeon), summing to 27 min.", "r²SCAN+U single point, 15 runs (spin-polarised): from 22 s (68 atoms, 4 k-points, cell with vacuum) to 7.5 min (170 atoms, 6 k-points, cell with vacuum) on 16 vCPUs (Intel Xeon), summing to 24 min.", "r²SCAN+U single point with band energies, 4 runs (spin-polarised, cell with vacuum): from 2.4 min (102 atoms, 9 k-points, bands at 8 k-points) to 17 min (170 atoms, 6 k-points, bands at 17 k-points) on 16 vCPUs (Intel Xeon), summing to 29 min.", "r²SCAN+U single point with band energies (34 atoms, 16 k-points, bands at 1 k-point, spin-polarised): 38 s on 4 vCPUs (Intel Xeon).", "HSE06 single point with band energies (34 atoms, 16 k-points, bands at 2 k-points, spin-polarised): 79 s on 16 vCPUs (AMD EPYC).", "HSE06 single point, 4 runs (4 k-points, spin-polarised, cell with vacuum): from 2.9 min (68 atoms) to 9.7 min (102 atoms) on 16 vCPUs (Intel Xeon), summing to 21 min.", "Together these used 34 vCPU-hours.", "These runs were for 4 cuts of its faces together."]}}